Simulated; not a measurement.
{"formula": "Sn3N4", "space_group": "Fd-3m", "property": "effective masses", "method": {"name": "r²SCAN without spin–orbit coupling or phonons, as the bare bands' conductivity masses, averaged over each edge's carriers at 300 K", "program": "The DFT code and BoltzTraP2 26.3.1"}, "notes": ["The distance to the next band is the least at one k-point, among the states within 0.1 eV of the edge."], "caution": "Some of these results are doubtful; see the notes after them.", "values": {"electron_mass_mₑ": 0.12, "electron_density_of_states_mass_mₑ": 0.12, "effective_density_of_conduction_states_at_300_K_per_cm3": 1e+18, "conduction_bottom_at": "Γ", "distance_to_the_next_conduction_band_eV": 1.26, "hole_mass_mₑ": 2.3, "hole_density_of_states_mass_mₑ": 15, "effective_density_of_valence_states_at_300_K_per_cm3": 1.4e+21, "valence_top_at": "Γ", "distance_to_the_next_valence_band_eV": 0.0}, "structure": {"origin_choice": 2, "cell": {"a": 9.037}, "sites": [["Sn", "8a", 0.125, 0.125, 0.125], ["Sn", "16d", 0.5, 0.5, 0.5], ["N", "32e", 0.259, 0.259, 0.259]], "relaxed_in": "r²SCAN", "starting_structure": "a calculated one from the Materials Project"}, "ground_state": {"method": "r²SCAN", "program": "dft", "energy_above_hull_meV_per_atom": 89, "magnetic_order": "none"}, "notes_on_the_results": {"notes": ["Three bands meet at the valence top.", "The gap of these bands, 0.92 eV, is well under HSE06's with spin–orbit coupling, 1.64, so a light band's mass is probably too light.", "The remaining notes are on the crystal's structure and ground state.", "At its size, the gap in r²SCAN is typically 20 to 40% too narrow, by our tests, and can be under half the real one."], "on_the_method": {"known_error": "These bands' gap is far from HSE06's, which our tests don't cover, and a light band's mass can then be off by a factor of two or more."}}, "run_times": {"this_property": ["r²SCAN single point with band energies (14 atoms, 5×5×5 k-mesh, bands at 20 k-points): 6 s on 4 vCPUs (AMD EPYC).", "r²SCAN single point with band energies, 5 runs (14 atoms, 5×5×5 k-mesh): from 6 s (bands at 116 k-points) to 11 s (bands at 320 k-points) on 16 vCPUs (AMD EPYC), summing to 43 s.", "BoltzTraP2, band interpolation and Boltzmann transport (14 atoms, 6 bands, 527 irreducible k-points): 14 s on 4 vCPUs (AMD EPYC).", "Together these used 13 vCPU-minutes."]}}